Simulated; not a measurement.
{"formula": "SrZn2Al", "space_group": "Cmcm", "property": "electric field gradients and quadrupole couplings", "method": {"name": "r²SCAN", "program": "dft", "known_error": "In our tests on 74 crystals, 83 quadrupole couplings of various elements lay typically 10% from the measured ones, and within 25% four times in five, though small ones can be far off."}, "notes": ["The gradients are for atoms at rest. Vzz is the tensor's principal value of largest size. A coupling is the size of eQVzz/h, for the isotope's tabulated quadrupole moment Q (Stone, IAEA, INDC(NDS)-0833, 2021)."], "caution": "Some of these results are doubtful; see the notes after them.", "values": {"sites": {"Sr": {"Vzz_1e21_V_per_m2": 4.78, "asymmetry": 0.17, "isotope": "87Sr", "quadrupole_coupling_size_MHz": 35.3, "highest_NQR_line_MHz": 5.86}, "Zn": {"Vzz_1e21_V_per_m2": 3.89, "asymmetry": 0.95, "isotope": "67Zn", "quadrupole_coupling_size_MHz": 11.5, "highest_NQR_line_MHz": 3.06}, "Al": {"Vzz_1e21_V_per_m2": -0.68, "asymmetry": 0.7, "Vzz_axis": "along a", "isotope": "27Al", "quadrupole_coupling_size_MHz": 2.42, "highest_NQR_line_MHz": 0.674}}}, "structure": {"cell": {"a": 4.301, "b": 11.744, "c": 7.065}, "sites": [["Sr", "4c", 0, 0.0578, 0.25], ["Zn", "8f", 0, 0.3391, 0.067], ["Al", "4c", 0, 0.7744, 0.25]], "relaxed_in": "r²SCAN", "starting_structure": "a calculated one from the Alexandria database"}, "ground_state": {"method": "r²SCAN", "program": "dft", "energy_above_hull_meV_per_atom": 65, "magnetic_order": "none"}, "notes_on_the_results": {"notes": ["By Löwdin's projections, Al's p orbital along the axis of Vzz holds 1.10 electrons, and the two across it 1.04 each on average. These counts move charge from anions to cations, so they compare only between sites with like neighbours, and to about 0.03 electron. In our tests an imbalance of under 0.2 electron followed the gradient poorly.", "At Sr and Zn, a coarser mesh of k-points may change the gradient by up to a quarter, or by 0.04 × 10²¹ V/m² where it is small.", "Where the asymmetry is near 1, Vzz's sign and axis say little."]}, "run_times": {"this_property": ["r²SCAN single point with electric field gradients, 2 runs (8 atoms): 8 s (1,120 k-points) and 22 s (2,240 k-points) on 16 vCPUs (AMD EPYC).", "r²SCAN single point (8 atoms, 540 k-points): 56 s on 4 vCPUs (Intel Xeon).", "Together these used 12 vCPU-minutes."]}}